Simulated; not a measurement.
{"formula": "Sr3Fe2MoO9", "space_group": "C2/m", "property": "infrared spectrum", "method": {"name": "r²SCAN+U (U = 2.5 eV on Fe and 2.7 eV on Mo), from the harmonic vibrations at Γ and the Born charges, with those charges from Berry phases, and with the electronic permittivity in PBEsol+U (U = 3.5 eV on Fe and 4.38 eV on Mo)", "program": "dft", "known_error": "In our tests of r²SCAN on 200 measured infrared and Raman lines of 41 crystals, half of the frequencies were within 1.6% and nine in ten within 7%, soft ones worst, but no intensity was compared with a measurement; none of those tests was on a magnet."}, "notes": ["By symmetry, the optical modes are 24Ag + 18Bg, seen in Raman spectra alone; and 17Au + 28Bu, seen in infrared spectra alone.", "Only a few kinds of bond are examined in naming a mode's motion, so it may also stretch others.", "The lines are at their harmonic, transverse frequencies. Stability away from Γ wasn't calculated. Intensities are areas, averaged over directions and for a mole of the formula as it's written. A relative one has the largest as 100, and is null where symmetry forbids the line. Brackets give the direction of the field that is absorbed. Only the main shares of the kinetic energy are given.", "The remaining notes are on the crystal's structure and ground state.", "In our tests on oxides, the gap in r²SCAN with a U missed measured ones by 0.5 eV on average, and was about as often too wide as too narrow.", "r²SCAN+U can choose the wrong magnetic order, or give one to a crystal that really has none."], "caution": "Some of these results are doubtful; see the notes after them.", "values": {"infrared_active_lines": 45, "strongest_line_cm-1": 158, "its_intensity_km_per_mol": 2069, "total_intensity_km_per_mol": 21180, "highest_polar_longitudinal_frequency_cm-1": 804, "lines": [{"frequency_cm-1": 24, "symmetry": "Bg", "relative_intensity": null, "raman_active": true, "kinetic_energy": "O 95%"}, {"frequency_cm-1": 31, "symmetry": "Bg", "relative_intensity": null, "raman_active": true, "kinetic_energy": "O 94%"}, {"frequency_cm-1": 85, "symmetry": "Ag", "relative_intensity": null, "raman_active": true, "kinetic_energy": "Sr 65%, O 16%"}, {"frequency_cm-1": 91, "symmetry": "Bg", "relative_intensity": null, "raman_active": true, "kinetic_energy": "Sr 79%"}, {"frequency_cm-1": 94, "symmetry": "Bu (⊥ b)", "relative_intensity": 6, "raman_active": false, "kinetic_energy": "Sr 63%, O 20%"}, {"frequency_cm-1": 98, "symmetry": "Au (∥ b)", "relative_intensity": 0, "raman_active": false, "kinetic_energy": "Sr 89%"}, {"frequency_cm-1": 100, "symmetry": "Au (∥ b)", "relative_intensity": 0, "raman_active": false, "kinetic_energy": "Sr 93%"}, {"frequency_cm-1": 101, "symmetry": "Bg", "relative_intensity": null, "raman_active": true, "kinetic_energy": "Sr 97%"}, {"frequency_cm-1": 102, "symmetry": "Ag", "relative_intensity": null, "raman_active": true, "kinetic_energy": "Sr 80%"}, {"frequency_cm-1": 103, "symmetry": "Bu (⊥ b)", "relative_intensity": 8, "raman_active": false, "kinetic_energy": "Sr 77%"}, {"frequency_cm-1": 104, "symmetry": "Bg", "relative_intensity": null, "raman_active": true, "kinetic_energy": "Sr 90%"}, {"frequency_cm-1": 113, "symmetry": "Bu (⊥ b)", "relative_intensity": 2, "raman_active": false, "kinetic_energy": "Sr 71%, O 16%"}, {"frequency_cm-1": 117, "symmetry": "Ag", "relative_intensity": null, "raman_active": true, "kinetic_energy": "Sr 75%"}, {"frequency_cm-1": 118, "symmetry": "Au (∥ b)", "relative_intensity": 0, "raman_active": false, "kinetic_energy": "Sr 96%"}, {"frequency_cm-1": 131, "symmetry": "Bu (⊥ b)", "relative_intensity": 64, "raman_active": false, "kinetic_energy": "Sr 51%, O 40%"}, {"frequency_cm-1": 133, "symmetry": "Bu (⊥ b)", "relative_intensity": 45, "raman_active": false, "kinetic_energy": "Sr 53%, O 32%"}, {"frequency_cm-1": 135, "symmetry": "Bg", "relative_intensity": null, "raman_active": true, "kinetic_energy": "Sr 57%, Fe 20%"}, {"frequency_cm-1": 138, "symmetry": "Bg", "relative_intensity": null, "raman_active": true, "kinetic_energy": "Sr 93%"}, {"frequency_cm-1": 143, "symmetry": "Ag", "relative_intensity": null, "raman_active": true, "kinetic_energy": "Sr 80%, O 16%"}, {"frequency_cm-1": 145, "symmetry": "Bg", "relative_intensity": null, "raman_active": true, "kinetic_energy": "Sr 53%, Fe 22%, Mo 19%"}, {"frequency_cm-1": 152, "symmetry": "Ag", "relative_intensity": null, "raman_active": true, "kinetic_energy": "O 80%"}, {"frequency_cm-1": 155, "symmetry": "Au (∥ b)", "relative_intensity": 9, "raman_active": false, "kinetic_energy": "Fe 49%, Mo 25%, Sr 21%"}, {"frequency_cm-1": 158, "symmetry": "Au (∥ b)", "relative_intensity": 100, "raman_active": false, "kinetic_energy": "O 45%, Sr 33%, Fe 21%"}, {"frequency_cm-1": 163, "symmetry": "Ag", "relative_intensity": null, "raman_active": true, "kinetic_energy": "O 52%, Sr 23%, Mo 22%"}, {"frequency_cm-1": 176, "symmetry": "Bu (⊥ b)", "relative_intensity": 8, "raman_active": false, "kinetic_energy": "Fe 55%, O 29%"}, {"frequency_cm-1": 178, "symmetry": "Bu (⊥ b)", "relative_intensity": 62, "raman_active": false, "kinetic_energy": "Fe 61%, O 25%"}, {"frequency_cm-1": 186, "symmetry": "Bu (⊥ b)", "relative_intensity": 19, "raman_active": false, "kinetic_energy": "O 65%, Sr 20%"}, {"frequency_cm-1": 191, "symmetry": "Au (∥ b)", "relative_intensity": 2, "raman_active": false, "kinetic_energy": "O 83%"}, {"frequency_cm-1": 195, "symmetry": "Ag", "relative_intensity": null, "raman_active": true, "kinetic_energy": "O 51%, Mo 33%"}, {"frequency_cm-1": 196, "symmetry": "Ag", "relative_intensity": null, "raman_active": true, "kinetic_energy": "O 46%, Sr 24%, Fe 19%"}, {"frequency_cm-1": 197, "symmetry": "Bg", "relative_intensity": null, "raman_active": true, "kinetic_energy": "O 87%"}, {"frequency_cm-1": 200, "symmetry": "Au (∥ b)", "relative_intensity": 26, "raman_active": false, "kinetic_energy": "O 61%, Fe 30%"}, {"frequency_cm-1": 208, "symmetry": "Bu (⊥ b)", "relative_intensity": 59, "raman_active": false, "kinetic_energy": "Fe 53%, O 38%"}, {"frequency_cm-1": 211, "symmetry": "Au (∥ b)", "relative_intensity": 62, "raman_active": false, "kinetic_energy": "O 57%, Fe 36%"}, {"frequency_cm-1": 217, "symmetry": "Ag", "relative_intensity": null, "raman_active": true, "kinetic_energy": "O 65%, Fe 30%"}, {"frequency_cm-1": 217, "symmetry": "Bg", "relative_intensity": null, "raman_active": true, "kinetic_energy": "O 62%, Fe 24%"}, {"frequency_cm-1": 221, "symmetry": "Bu (⊥ b)", "relative_intensity": 27, "raman_active": false, "kinetic_energy": "O 69%, Fe 23%"}, {"frequency_cm-1": 222, "symmetry": "Ag", "relative_intensity": null, "raman_active": true, "kinetic_energy": "Fe 45%, O 39%"}, {"frequency_cm-1": 230, "symmetry": "Bu (⊥ b)", "relative_intensity": 3, "raman_active": false, "kinetic_energy": "Fe 45%, Sr 27%, O 17%"}, {"frequency_cm-1": 241, "symmetry": "Bu (⊥ b)", "relative_intensity": 20, "raman_active": false, "kinetic_energy": "O 83%"}, {"frequency_cm-1": 244, "symmetry": "Bu (⊥ b)", "relative_intensity": 38, "raman_active": false, "kinetic_energy": "O 86%"}, {"frequency_cm-1": 251, "symmetry": "Bu (⊥ b)", "relative_intensity": 16, "raman_active": false, "kinetic_energy": "O 76%, Fe 18%"}, {"frequency_cm-1": 262, "symmetry": "Au (∥ b)", "relative_intensity": 0, "raman_active": false, "kinetic_energy": "O 100%"}, {"frequency_cm-1": 265, "symmetry": "Ag", "relative_intensity": null, "raman_active": true, "kinetic_energy": "O 66%, Fe 19%"}, {"frequency_cm-1": 267, "symmetry": "Bg", "relative_intensity": null, "raman_active": true, "kinetic_energy": "O 87%"}, {"frequency_cm-1": 273, "symmetry": "Bu (⊥ b)", "relative_intensity": 34, "raman_active": false, "kinetic_energy": "O 68%, Fe 25%"}, {"frequency_cm-1": 292, "symmetry": "Au (∥ b)", "relative_intensity": 38, "raman_active": false, "kinetic_energy": "O 68%, Fe 18%"}, {"frequency_cm-1": 300, "symmetry": "Bg", "relative_intensity": null, "raman_active": true, "kinetic_energy": "O 99%"}, {"frequency_cm-1": 304, "symmetry": "Au (∥ b)", "relative_intensity": 3, "raman_active": false, "kinetic_energy": "O 95%"}, {"frequency_cm-1": 312, "symmetry": "Ag", "relative_intensity": null, "raman_active": true, "kinetic_energy": "O 66%, Fe 27%"}, {"frequency_cm-1": 315, "symmetry": "Bu (⊥ b)", "relative_intensity": 6, "raman_active": false, "kinetic_energy": "Fe 75%, O 16%", "motion": "stretches Fe–O"}, {"frequency_cm-1": 316, "symmetry": "Au (∥ b)", "relative_intensity": 0, "raman_active": false, "kinetic_energy": "Fe 74%, O 19%"}, {"frequency_cm-1": 322, "symmetry": "Bu (⊥ b)", "relative_intensity": 20, "raman_active": false, "kinetic_energy": "Fe 49%, O 33%, Mo 17%"}, {"frequency_cm-1": 332, "symmetry": "Bg", "relative_intensity": null, "raman_active": true, "kinetic_energy": "O 74%, Mo 17%"}, {"frequency_cm-1": 346, "symmetry": "Bu (⊥ b)", "relative_intensity": 0, "raman_active": false, "kinetic_energy": "O 57%, Fe 35%"}, {"frequency_cm-1": 352, "symmetry": "Bg", "relative_intensity": null, "raman_active": true, "kinetic_energy": "O 99%"}, {"frequency_cm-1": 363, "symmetry": "Bu (⊥ b)", "relative_intensity": 15, "raman_active": false, "kinetic_energy": "O 42%, Mo 38%, Fe 17%"}, {"frequency_cm-1": 368, "symmetry": "Au (∥ b)", "relative_intensity": 5, "raman_active": false, "kinetic_energy": "O 63%, Mo 24%"}, {"frequency_cm-1": 368, "symmetry": "Ag", "relative_intensity": null, "raman_active": true, "kinetic_energy": "O 77%, Mo 20%"}, {"frequency_cm-1": 378, "symmetry": "Ag", "relative_intensity": null, "raman_active": true, "kinetic_energy": "O 54%, Mo 32%"}, {"frequency_cm-1": 387, "symmetry": "Bu (⊥ b)", "relative_intensity": 2, "raman_active": false, "kinetic_energy": "O 71%, Mo 18%"}, {"frequency_cm-1": 405, "symmetry": "Au (∥ b)", "relative_intensity": 0, "raman_active": false, "kinetic_energy": "O 100%"}, {"frequency_cm-1": 434, "symmetry": "Ag", "relative_intensity": null, "raman_active": true, "kinetic_energy": "O 96%"}, {"frequency_cm-1": 435, "symmetry": "Bg", "relative_intensity": null, "raman_active": true, "kinetic_energy": "O 98%"}, {"frequency_cm-1": 440, "symmetry": "Bg", "relative_intensity": null, "raman_active": true, "kinetic_energy": "O 100%"}, {"frequency_cm-1": 450, "symmetry": "Ag", "relative_intensity": null, "raman_active": true, "kinetic_energy": "O 92%"}, {"frequency_cm-1": 461, "symmetry": "Bu (⊥ b)", "relative_intensity": 2, "raman_active": false, "kinetic_energy": "O 92%"}, {"frequency_cm-1": 462, "symmetry": "Au (∥ b)", "relative_intensity": 0, "raman_active": false, "kinetic_energy": "O 83%"}, {"frequency_cm-1": 462, "symmetry": "Bg", "relative_intensity": null, "raman_active": true, "kinetic_energy": "O 85%"}, {"frequency_cm-1": 489, "symmetry": "Ag", "relative_intensity": null, "raman_active": true, "kinetic_energy": "O 98%", "motion": "stretches Fe–O"}, {"frequency_cm-1": 513, "symmetry": "Ag", "relative_intensity": null, "raman_active": true, "kinetic_energy": "O 89%", "motion": "stretches Fe–O"}, {"frequency_cm-1": 534, "symmetry": "Ag", "relative_intensity": null, "raman_active": true, "kinetic_energy": "O 97%", "motion": "stretches Mo–O and Fe–O"}, {"frequency_cm-1": 538, "symmetry": "Au (∥ b)", "relative_intensity": 6, "raman_active": false, "kinetic_energy": "O 91%", "motion": "stretches Fe–O"}, {"frequency_cm-1": 543, "symmetry": "Bu (⊥ b)", "relative_intensity": 0, "raman_active": false, "kinetic_energy": "O 89%", "motion": "stretches Fe–O"}, {"frequency_cm-1": 550, "symmetry": "Ag", "relative_intensity": null, "raman_active": true, "kinetic_energy": "O 95%", "motion": "stretches Mo–O and Fe–O"}, {"frequency_cm-1": 568, "symmetry": "Bu (⊥ b)", "relative_intensity": 38, "raman_active": false, "kinetic_energy": "O 95%", "motion": "stretches Fe–O and Mo–O"}, {"frequency_cm-1": 571, "symmetry": "Ag", "relative_intensity": null, "raman_active": true, "kinetic_energy": "O 97%", "motion": "stretches Mo–O and Fe–O"}, {"frequency_cm-1": 584, "symmetry": "Bu (⊥ b)", "relative_intensity": 36, "raman_active": false, "kinetic_energy": "O 97%", "motion": "stretches Mo–O and Fe–O"}, {"frequency_cm-1": 584, "symmetry": "Bg", "relative_intensity": null, "raman_active": true, "kinetic_energy": "O 87%", "motion": "stretches Mo–O"}, {"frequency_cm-1": 584, "symmetry": "Bu (⊥ b)", "relative_intensity": 57, "raman_active": false, "kinetic_energy": "O 98%", "motion": "stretches Fe–O"}, {"frequency_cm-1": 592, "symmetry": "Bu (⊥ b)", "relative_intensity": 86, "raman_active": false, "kinetic_energy": "O 96%", "motion": "stretches Fe–O"}, {"frequency_cm-1": 593, "symmetry": "Au (∥ b)", "relative_intensity": 94, "raman_active": false, "kinetic_energy": "O 94%", "motion": "stretches Mo–O and Fe–O"}, {"frequency_cm-1": 705, "symmetry": "Ag", "relative_intensity": null, "raman_active": true, "kinetic_energy": "O 96%", "motion": "stretches Fe–O"}, {"frequency_cm-1": 745, "symmetry": "Ag", "relative_intensity": null, "raman_active": true, "kinetic_energy": "O 92%", "motion": "stretches Fe–O and Mo–O"}, {"frequency_cm-1": 751, "symmetry": "Bu (⊥ b)", "relative_intensity": 2, "raman_active": false, "kinetic_energy": "O 96%", "motion": "stretches Fe–O"}, {"frequency_cm-1": 803, "symmetry": "Bu (⊥ b)", "relative_intensity": 0, "raman_active": false, "kinetic_energy": "O 99%", "motion": "stretches Mo–O and Fe–O"}, {"frequency_cm-1": 824, "symmetry": "Ag", "relative_intensity": null, "raman_active": true, "kinetic_energy": "O 100%", "motion": "stretches Mo–O and Fe–O"}]}, "structure": {"cell": {"a": 17.563, "b": 7.934, "c": 5.549, "beta": 108.28}, "sites": [["Sr", "4g", 0, 0.2345, 0], ["Sr", "8j", 0.1598, 0.2417, 0.6571], ["Fe", "2c", 0, 0, 0.5], ["Fe", "2d", 0, 0.5, 0.5], ["Fe", "4i", 0.164, 0, 0.1633], ["Mo", "4i", 0.3325, 0, 0.8351], ["O", "4h", 0, 0.2555, 0.5], ["O", "4i", 0.0777, 0, 0.3046], ["O", "4i", 0.094, 0, 0.8226], ["O", "4i", 0.2424, 0, 0.5354], ["O", "4i", 0.2662, 0, 0.0486], ["O", "4i", 0.4017, 0, 0.6267], ["O", "4i", 0.4257, 0, 0.1281], ["O", "8j", 0.1699, 0.2583, 0.1692]], "relaxed_in": "r²SCAN+U (U = 2.5 eV on Fe and 2.7 eV on Mo)", "starting_structure": "a calculated one from the Materials Project"}, "ground_state": {"method": "r²SCAN+U", "program": "dft", "energy_above_hull_meV_per_atom": 1, "magnetic_order": "antiferromagnetic"}, "notes_on_the_results": {"notes": ["HSE06 gave no electronic permittivity. The electrons settled in another magnetic state. So PBEsol stood in for HSE06, with a U of 3.5 eV on Fe and 4.38 eV on Mo. In our tests PBEsol+U's value was 8 to 34% above HSE06's in seven magnets, and 81% in one with a narrow gap, so it doesn't compare well with another crystal's in HSE06.", "The second strongest line, at 593 cm⁻¹, is 94% as strong as the strongest, so a small error could make them change places.", "The Born charges, as means over directions and each element's atoms, are 2.55 for Sr, 4.63 for Fe, 8.40 for Mo and −2.81 for O. A line's dipole needn't follow from the mean Born charges, since their principal values run from −5.13 to −1.65 for O.", "The lowest vibration at Γ, at 24 cm⁻¹, is too near zero to tell whether the crystal would distort."]}, "run_times": {"this_property": ["r²SCAN+U finite-difference Γ-point phonons with their ground state (60 atoms, 24 k-points, spin-polarised): 80 min on 16 vCPUs (Intel Xeon).", "r²SCAN+U single point with Berry-phase polarisation, 55 runs (60 atoms, 48 k-points, spin-polarised): 28 s to 6.5 min each on 16 vCPUs, summing to 2.1 h.", "HSE06 single point (60 atoms, 8 k-points, spin-polarised): 66 s on 16 vCPUs (AMD EPYC).", "HSE06 DFPT permittivity and Born charges with their ground state (60 atoms, 8 k-points, spin-polarised): 3.1 h on 32 vCPUs (Intel Xeon).", "PBEsol+U single point, 2 runs (60 atoms, spin-polarised): 25 s (12 k-points) and 35 s (60 k-points) on 16 vCPUs.", "PBEsol+U single point with band energies, 2 runs (60 atoms, 60 k-points, spin-polarised): 1.9 min (bands at 40 k-points) and 4.5 min (bands at 58 k-points) on 16 vCPUs (Intel Xeon).", "PBEsol+U DFPT permittivity and Born charges with their ground state (60 atoms, 32 k-points, further k-points of its own for the field's response, spin-polarised): 4.5 min on 16 vCPUs (AMD EPYC).", "Together these used 156 vCPU-hours."]}}